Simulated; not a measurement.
{"material": "amorphous Ge₃₂Te₄₀Se₂₈", "nominal_atomic_percent": {"Ge": 32.0, "Se": 28.0, "Te": 40.0}, "how_its_cells_were_made": "A learned potential (a NEP) cooled 6 melts of about 100 atoms (starting temperature 1200 K) at 0.7 K/ps, under 0.3 GPa, and another, PET-MAD, annealed them. VASP, in r²SCAN+rVV10 without spin, then relaxed each glass's atoms and volume at 0 K. The melts were cooled under a load, which was chosen to bring six trial glasses near their measured densities. So fast a quench leaves more disorder than a real glass has, and the composition may really crystallise or unmix.", "cell": "Number 3 of 6. One cell's values scatter about the glass's.", "atoms_in_the_cell": {"Ge": 32, "Se": 28, "Te": 40}, "structure": {"method": "A learned potential's quench, last relaxed in r²SCAN+rVV10 by our DFT code.", "cubic_cell_side_angstrom": 14.844, "positions_angstrom": {"Ge": [[1.46, 5.71, 10.43], [4.63, 9.58, 11.81], [3.77, 10.87, 4.59], [13.85, 14.0, 8.03], [4.14, 8.26, 1.81], [7.4, 6.59, 10.49], [9.0, 13.24, 8.27], [3.83, 1.12, 13.65], [13.12, 6.71, 11.89], [14.78, 14.62, 1.3], [8.97, 9.86, 9.92], [11.42, 13.94, 0.61], [9.29, 1.33, 6.77], [9.91, 4.63, 8.18], [3.38, 12.81, 11.62], [1.74, 7.42, 13.86], [9.79, 10.92, 0.86], [9.9, 7.72, 2.88], [1.01, 2.4, 5.27], [3.03, 5.24, 4.59], [4.39, 3.83, 0.75], [9.31, 12.25, 12.29], [2.43, 14.8, 8.78], [3.8, 14.3, 5.19], [0.21, 9.56, 5.14], [9.93, 4.4, 11.85], [2.09, 12.05, 3.21], [12.06, 8.94, 6.58], [4.11, 14.43, 1.48], [6.62, 5.84, 3.45], [13.14, 0.45, 4.47], [11.61, 4.03, 4.22]], "Se": [[10.39, 14.34, 12.2], [1.21, 13.03, 7.82], [5.6, 6.4, 8.94], [5.14, 11.84, 12.83], [0.19, 10.69, 3.03], [5.1, 6.14, 5.29], [2.14, 14.53, 12.77], [5.64, 14.64, 14.53], [10.19, 0.44, 8.81], [11.1, 3.56, 9.96], [7.57, 4.46, 11.55], [2.97, 9.25, 14.82], [13.33, 0.08, 14.1], [11.91, 11.5, 0.06], [4.5, 12.3, 6.33], [10.69, 10.47, 11.65], [1.61, 14.14, 4.24], [2.99, 12.38, 1.05], [12.88, 13.58, 2.71], [4.4, 14.02, 9.82], [8.07, 11.89, 14.32], [9.15, 8.59, 0.79], [8.14, 3.39, 7.16], [2.94, 3.18, 3.59], [13.98, 10.43, 7.03], [8.19, 7.34, 4.5], [5.41, 14.62, 3.43], [2.71, 1.45, 0.94]], "Te": [[11.41, 9.73, 3.83], [2.64, 8.86, 5.8], [2.75, 4.13, 8.71], [14.16, 3.92, 3.52], [14.29, 8.55, 13.3], [10.77, 6.63, 12.92], [7.49, 12.25, 10.29], [7.25, 3.34, 3.33], [11.96, 4.98, 6.6], [13.62, 7.48, 4.71], [12.32, 13.36, 6.07], [1.45, 5.46, 0.71], [14.53, 4.51, 11.96], [0.7, 7.87, 9.17], [0.82, 1.27, 10.37], [10.57, 1.56, 4.33], [9.34, 11.61, 3.34], [3.62, 1.44, 6.92], [5.83, 6.46, 0.94], [1.19, 4.91, 6.57], [9.92, 10.95, 7.49], [12.83, 7.43, 9.35], [1.61, 10.92, 11.3], [7.6, 14.29, 6.3], [10.64, 2.86, 13.79], [7.13, 3.32, 0.59], [1.95, 7.15, 2.98], [6.11, 8.7, 7.91], [3.37, 6.77, 11.88], [14.33, 12.58, 12.04], [13.65, 2.2, 1.15], [10.87, 5.46, 2.09], [4.17, 10.14, 9.17], [8.72, 0.95, 13.67], [7.18, 8.58, 12.16], [9.39, 7.14, 8.83], [5.65, 9.95, 3.07], [12.66, 12.57, 9.88], [14.06, 1.77, 8.13], [4.05, 3.54, 12.82]]}}, "density": {"method": "The volume that VASP's r²SCAN+rVV10 gave after the learned potential's quench.", "known_error": "It was about 4% under the measured density in 32 chalcogenide glasses and films.", "g_per_cm3": 4.89}, "thermal_conductivity": {"method": "Calculated by the harmonic theory of Allen and Feldman, in r²SCAN+rVV10 without spin, by our plane-wave PAW DFT code. That relaxed the cell's atoms again at its volume, to 0.003 eV/Å, and found its force constants by perturbation theory, at 300 eV and Γ. They were interpolated to 4×4×4 wavevectors. The long-ranged forces of the Born charges are left out in this cell, where the filled and empty levels at that k-point, which may be a defect's, lie within 0.5 eV, and the levels there are smeared by 0.05 eV. A mode's diffusivity sums its couplings to the others by the heat flux, and we gave that sum's delta function a Gaussian's standard deviation of 0.33 meV, which is four spacings of the lower half of the modes. The modes have Bose–Einstein statistics, and the structure is frozen at every temperature. Anharmonicity, the long free paths of sound waves, any electrons' heat and a film's interfaces are left out.", "known_error": "It usually reads low, and it failed its check on changes. For about 35 chalcogenide glasses and films at room temperature, it gave a median of about 0.75 of the measured value, and 0.6 to 1.15 for eight in ten. Most bulk selenides read about 0.7, as did Ge₂Sb₂Te₅, the best-measured film, while one laboratory's films and two Te-rich glasses mostly read high. It followed the changes among bulk Ge–Ga–Se glasses, but among like tellurides it did worse than assuming none. Other temperatures are unchecked, and many such glasses soften or crystallise below 600 K.", "at_300_k_w_per_m_k": 0.134, "along_x_y_and_z_at_300_k_w_per_m_k": [0.114, 0.165, 0.123], "by_temperature_w_per_m_k": {"100 K": 0.125, "150 K": 0.13, "200 K": 0.132, "250 K": 0.133, "300 K": 0.134, "400 K": 0.135, "500 K": 0.135, "600 K": 0.135}}, "run_times": ["r²SCAN+rVV10 relaxation, perturbation theory and Allen–Feldman sums in our DFT code (100 atoms): 2,552 s on 16 vCPUs (AMD EPYC)."]}